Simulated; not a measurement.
{"formula": "Zr3C2", "space_group": "R-3m", "property": "magnetic ground state among collinear orders", "method": {"name": "r²SCAN", "program": "dft", "known_error": "On metals with no moment on V to Ni or in an f shell in our tests, it told rightly whether a magnet has a net moment or is an antiferromagnet in 4 of 7, gave moments to 7 of 18 that have no magnetic order, and made weak magnets' moments several times too large. Its competing phases and elements may have used one too. Put on one zero, their energies agreed within 0.13 meV per atom in nine of ten, but about one magnetic run in fifty ended in another state."}, "notes": ["The moments are spins alone, and a site's is that within a sphere whose radius is about 0.4 of its atom's shortest bond.", "A label such as Zr2 counts that element's sites, in the structure's order."], "caution": "Some of these results are doubtful; see the notes after them.", "values": {"magnetic_order": "antiferromagnetic", "kind_of_order_is_decided_in_this_method": true, "net_moment_μB_per_formula_unit": 0.0, "site_moments_μB": {"Zr2": [0.1, -0.1]}, "list_of_orders": [{"order": "the ground state's order", "energy_meV_per_magnetic_atom": -12.1}, {"order": "no moments", "energy_meV_per_magnetic_atom": 0}]}, "structure": {"cell": {"a": 3.337, "c": 24.456}, "sites": [["Zr", "3a", 0, 0, 0], ["Zr", "6c", 0, 0, 0.2271], ["C", "6c", 0, 0, 0.391]], "relaxed_in": "r²SCAN", "starting_structure": "a calculated one, made by putting other elements into a structure from the Materials Project or the Crystallography Open Database and relaxing it with the learned potential PET-OMat"}, "ground_state": {"method": "r²SCAN", "program": "dft", "energy_above_hull_meV_per_atom": 33}, "notes_on_the_results": {"notes": ["By their coarse meshes of k-points, the list's energies can be several meV off.", "The crystal lies 33 meV per atom above another structure of this formula, one from OQMD in space group Fddd.", "Spins are parallel out to 3.34 Å, and opposed in all of the Zr2–Zr2 pairs at 3.53 Å and in all at 4.86 Å. The spins form alternating (001) layers, 3.0 to 5.2 Å apart. Only some starts reach its moments, and DFT often gives such a metal moments that the real one lacks, so this one's may not be real.", "This is the lowest state found from eight collinear starts. The list's distances and energies, per magnetic atom, are from rougher runs with fewer k-points, on the structure relaxed from parallel spins. With the two compared states relaxed and with the full k-points, this state lies 12.8 meV per magnetic atom below the state without moments. The atoms that count as magnetic here are 2/3 of the Zr."]}}